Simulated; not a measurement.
{"step": "TiCpCl* → Ti(Cp)* + Cl*", "abbreviations": {"Cp": "cyclopentadienyl, C5H5"}, "face": "Al₃Ti(110)", "about": "Part of a network of reactions for the thermal atomic layer deposition of Al3Ti on itself. The slab was cut from the crystal at rev-vdW-DF2's lattice (a = 3.833, c = 8.610 Å), and is 8.1 Å thick, with its lowest 57% of atoms held and Al outermost. In rev-vdW-DF2 it had the lowest surface energy of 23 endings of 9 low-index faces that aren't polar, each in its smallest cell, at chemical potentials midway between those of the film's equilibria with its two neighbouring solids. In rev-vdW-DF2's tests of this slab with Cl, CO and an adatom, a finer k-mesh than the energies' moved an energy of adsorption by up to 0.03 eV (1.9%), a wider cell (where the site was the same) by 0.007 eV (0.5%), and more held layers by 0.07 eV (4.5%), where the percentages are of those energies' mean size.", "method": "Plane-wave PAW DFT in our DFT code. rev-vdW-DF2 made the structures and vibrations, from starts that learned potentials proposed, and r²SCAN+rVV10, optB88-vdW and RPBE are single points on those structures. optB88-vdW is close kin to rev-vdW-DF2, so their agreement shows little, and RPBE has no dispersion, so it binds large fragments too weakly. A star marks what is adsorbed. Each fragment is alone in its cell on a clean face, where a film that grows is crowded and rough. Energies are electronic, with no zero-point energy unless they say so. The slab is Al66Ti18, with its lowest 48 atoms held, in a cell of 1.40 nm² by 25 Å, with a dipole correction. Its k-mesh is 2×2 shifted for structures and 3×3 shifted for energies, which are extrapolated from a Gaussian smearing of 0.2 eV. Each energy had a search for lower electronic states. rev-vdW-DF2's also tested for a magnet, and the other methods have spin only where it found one. Wavenumbers are with the slab held still, so by the reduced mass the stretch of a bond to one of its atoms is too low, by up to about half where that atom is much the lighter. Reactants and products are each at their lowest found, and apart, from runs that aren't among those timed here. Atoms count as bonded within 1.22 times the sum of their covalent radii plus 0.1 Å, and hollows of different stacking aren't told apart.", "search": "The learned potential PET-MAD began 18 scans and 40 guesses with the bonds half made, and refined the lowest, which it also tried at 24 other places. Another learned potential climbed from 32 copies of the lowest tops. DFT tried 4 of the lowest paths, and a lower one may exist. Moves between sites and conformers are taken to be faster than the step. One calculator jumped between all these structures, which is the likely cause of any warning on its trajectory's energy.", "known_errors": ["Against 15 barriers of small molecules on Ru, Rh, Ir and NiAl, derived from measurements (three are those of functionals that match molecular beams, one of them RPBE), the mean absolute error was 0.41 eV (46% of the mean size) in rev-vdW-DF2, 0.50 (55%) in r²SCAN+rVV10, 0.35 (39%) in optB88-vdW and 0.16 (18%) in RPBE. On average rev-vdW-DF2 put the 7 from the gas 0.56 eV (77%) too low, the 5 splittings on the surface 0.29 eV (31%) too low and the 3 recombinations 0.28 eV (22%) too high. In rev-vdW-DF2, 29 differences between them of over 0.2 eV (0.87 on average) were 58% off, and 86% had the right sign. So rev-vdW-DF2 missed our pass mark (0.2 eV and 25%, with differences under 50% off and 85% right in sign). RPBE met it. Trends between faces are barely tested. No measured case had a halogen, a precursor or a large ligand, or was on Mo or a silicide.", "In all 26 whole reactions that were checked against tabulated enthalpies (of metal halides, carbonyls and RuO₄), all four methods put the way from the gaseous precursor to the film too far uphill, by a mean 1.6 to 1.9 eV a molecule (47% to 57% of the mean size). Their spread doesn't show this error, and how it's shared among the steps is unknown.", "A random 162 steps were searched again on PET-MAD alone, about three times as hard and from another seed. In rev-vdW-DF2 its top was over 0.1 eV lower (about 14% of a typical barrier) in 24, and that much higher in 11. Only 10 of the lower ones were converged saddles that lead to the products, and those were at most 0.5 eV lower.", "As a test of the program alone, VASP made r²SCAN+rVV10 single points on the same structures for 1099 steps of smaller fragments without spin. Its barriers differed from our DFT code's by a mean 0.004 eV (0.6% of their mean size), and by at most 0.03."], "outcome": "The top is a saddle that was converged on DFT's forces, with a negative curvature along its mode. DFT relaxations from its two sides gave the structures before and after it. Those could stop at 0.05 eV/Å, so either may be a shelf and no true minimum.", "top_above_the_reactants_eV": {"rev-vdW-DF2": 0.38, "r²SCAN+rVV10": 0.21, "optB88-vdW": 0.36, "RPBE": 0.28, "range": "0.17 eV, 55% of their mean size (0.17 eV without RPBE)"}, "reaction_energy_eV": {"rev-vdW-DF2": 0.14, "r²SCAN+rVV10": -0.07, "optB88-vdW": 0.13, "RPBE": -0.11, "range": "0.25 eV, 222% of their mean size (0.21 eV without RPBE)", "signs": "differ"}, "rates": {"about": "By transition-state theory, at kT/h over the highest in free energy of the top and the two sides, with no tunnelling, diffusion or count of equivalent paths. Where two fragments meet, a constant is per site, and is to be multiplied by both coverages. The adsorbate's atoms vibrate harmonically on a rigid slab, with imaginary modes and those under 50 cm⁻¹ raised to that, which understates the entropy of what is loosely bound.", "°C": [200, 300, 400], "forward": {"rev-vdW-DF2_zero_point_change_to_the_top_eV": -0.02, "rev-vdW-DF2_prefactor_over_the_top_at_300_°C_per_s": "6.2e+12", "log10_rate_constant_per_s": {"rev-vdW-DF2": [8.8, 9.6, 10.1], "r²SCAN+rVV10": [10.7, 11.1, 11.3], "optB88-vdW": [9.0, 9.7, 10.2], "RPBE": [10.0, 10.5, 10.9], "range": [1.9, 1.5, 1.2], "range_without_RPBE": [1.9, 1.5, 1.2]}}, "backward": {"rev-vdW-DF2_zero_point_change_to_the_top_eV": -0.01, "rev-vdW-DF2_prefactor_over_the_top_at_300_°C_per_s": "2.3e+12", "log10_rate_constant_per_s": {"rev-vdW-DF2": [9.9, 10.3, 10.6], "r²SCAN+rVV10": [9.5, 10.0, 10.4], "optB88-vdW": [10.0, 10.4, 10.7], "RPBE": [8.3, 9.0, 9.6], "range": [1.7, 1.4, 1.1], "range_without_RPBE": [0.5, 0.4, 0.3]}}}, "in_rev-vdW-DF2": {"apart": {"TiCpCl*": "Ti to 4 Al and 1 Ti; Cl to 1 Al", "Ti(Cp)*": "Ti to 5 Al", "Cl*": "Cl to 2 Al"}, "along_the_path": {"before": {"eV_against_the_top_on_the_structures_mesh": -0.37, "parting_Ti1–Cl12_Å": 2.44, "bonded": "Ti to 4 Al and 1 Ti; Cl to 1 Al"}, "top": {"eV_against_the_top_on_the_structures_mesh": 0.0, "parting_Ti1–Cl12_Å": 3.29, "bonded": "Ti to 4 Al and 1 Ti; Cl to 2 Al"}, "after": {"eV_against_the_top_on_the_structures_mesh": -0.09, "parting_Ti1–Cl12_Å": 4.11, "bonded": "Ti to 5 Al and 1 Ti; Cl to 2 Al"}}, "at_the_top": {"bonds_to_the_slab_Å": {"Ti1–Ti(s)": [2.68], "Ti1–Al(s)": [2.83, 2.83, 2.88, 2.94], "Cl12–Al(s)": [2.42, 2.52]}, "own_bonds_Å": {"Ti1–C2": 2.35, "Ti1–C4": 2.36, "C2–C4": 1.42, "Ti1–C6": 2.39, "C4–C6": 1.42, "Ti1–C8": 2.4, "C6–C8": 1.42, "Ti1–C10": 2.38, "C2–C10": 1.43, "C8–C10": 1.42}, "bader_charge_e": -0.35, "bader_charges_e": {"Ti1": 1.04, "C2": -0.16, "C4": -0.14, "C6": -0.15, "C8": -0.15, "C10": -0.18, "Cl12": -0.86}, "work_function_eV": {"clean": 4.3, "with_it": 4.12}, "d_band_centre_of_the_bonded_atoms_when_clean_eV": 1.23, "moment_of_the_cell_μB": 1.23, "largest_move_of_a_slab_atom_Å": 0.09, "wavenumbers_cm-1": "87i 45 56 64 79 99 134 145 202 300 314 354 586 588 766 780 793 819 822 869 876 995 1001 1047 1050 1111 1243 1344 1354 1413 1415 3106 3118 3137 3143 3158", "structure_Å": "Ti1 0.00 0.00 1.32; C2 -0.13 0.95 3.47; H3 -0.95 1.61 3.74; C4 -0.09 -0.46 3.63; H5 -0.89 -1.08 4.03; C6 1.17 -0.94 3.18; H7 1.52 -1.97 3.20; C8 1.92 0.19 2.74; H9 2.93 0.16 2.33; C10 1.13 1.35 2.92; H11 1.45 2.38 2.77; Cl12 -2.72 -1.71 2.02; Ti(s) -0.11 -0.01 -1.35; Al(s) -1.45 -2.21 0.02; Al(s) 1.24 2.17 0.00; Al(s) 1.26 -2.20 0.07; Al(s) -1.50 2.13 0.08; Al(s) -4.21 -2.14 0.04"}}, "doubts": ["Some of these results are doubtful; see the notes after them."], "notes_on_the_results": {"doubts": ["The top has a moment in r²SCAN+rVV10 that differs from rev-vdW-DF2's by over 2 μB, so that energy may include the slab's own magnetism."]}, "run_times": ["a search for a fragment's poses with the learned potential PET-MAD (96 atoms): 1,177 s on 16 vCPUs (Intel Xeon).", "a search for a step's saddles with the learned potential PET-MAD (96 atoms): 826 s on 16 vCPUs (Intel Xeon).", "rev-vdW-DF2 search for a saddle and its ends in our DFT code, with the learned potential PET-MAD choosing the steps, 2 runs (96 atoms): 1,204 to 1,347 s each on 16 vCPUs (Intel Xeon).", "rev-vdW-DF2 relaxation of a slab in our DFT code (84 atoms): 22 s on 16 vCPUs (AMD EPYC).", "rev-vdW-DF2 single point on a slab in our DFT code, with a search for lower electronic states, 3 runs (84 to 96 atoms): 16 to 228 s each on 16 vCPUs (AMD EPYC).", "r²SCAN+rVV10 single point on a slab in our DFT code, with a search for lower electronic states, 2 runs (84 to 96 atoms): 87 to 757 s each on 16 vCPUs (AMD EPYC).", "optB88-vdW single point on a slab in our DFT code, with a search for lower electronic states, 2 runs (84 to 96 atoms): 23 to 282 s each on 16 vCPUs (AMD EPYC, Intel Xeon).", "RPBE single point on a slab in our DFT code, with a search for lower electronic states, 2 runs (84 to 96 atoms): 21 to 391 s each on 16 vCPUs (AMD EPYC, Intel Xeon).", "searches for saddles and their ends with a learned potential, and not DFT (96 atoms): 8 s on one shared H100.", "rev-vdW-DF2 force constants of an adsorbate by finite differences in our DFT code, 2 runs (96 atoms): 1,679 to 1,898 s each on 16 vCPUs (Intel Xeon)."]}